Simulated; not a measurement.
{"formula": "Pd8Ag2Al", "space_group": "C2/m", "property": "plasma frequency and Fermi velocity", "method": {"name": "r²SCAN", "program": "The DFT code and BoltzTraP2 26.3.1", "known_error": "In our tests on 28 metals, its plasma frequencies missed the measured ones by 13% in the median and were mostly too high, most of all in the magnets Fe and FeSn, at 1.7 and 2.6 times the measured."}, "notes": ["BoltzTraP2 interpolated the bands from 16682 irreducible k-points. The sums over the Fermi surface are at 300 K, without spin–orbit coupling. The plasma frequency is Drude's, unscreened. All electrons are taken to have one mean free path λ, which isn't calculated. Correlations that make electrons heavier are left out."], "structure": {"cell": {"a": 14.107, "b": 3.94, "c": 6.244, "beta": 106.05}, "sites": [["Pd", "4i", 0.0868, 0, 0.4403], ["Pd", "4i", 0.1776, 0, 0.9077], ["Pd", "4i", 0.3691, 0, 0.8298], ["Pd", "4i", 0.4556, 0, 0.2719], ["Ag", "4i", 0.2736, 0, 0.3632], ["Al", "2a", 0, 0, 0]], "relaxed_in": "r²SCAN", "starting_structure": "a calculated one from the Alexandria database"}, "values": {"plasma_frequency_eV": 4.1, "rms_fermi_velocity_1e5_m_per_s": 3.5, "resistivity_times_mean_free_path_1e-16_ohm_m2": 13.6, "lowest_plasma_frequency_eV": 3.54, "highest_plasma_frequency_eV": 4.55, "resistivity_times_mean_free_path_along_best_axis_1e-16_ohm_m2": 11.9, "resistivity_times_mean_free_path_along_worst_axis_1e-16_ohm_m2": 17.3}, "ground_state": {"method": "r²SCAN", "program": "dft", "energy_above_hull_meV_per_atom": 17, "magnetic_order": "none"}, "notes_on_the_results": {"notes": ["The plasma frequency is 4.55 eV at 29° from [101], 4.16 along b and 3.54 at 14° from [10−1], with a root mean square of 4.10. On their own k-mesh, these sums have 0.80 states per eV and atom at the Fermi level.", "The resistivity times λ is 11.9 × 10⁻¹⁶ Ω m² along b, 12.7 at 29° from [101] and 17.3 at 14° from [10−1], with a harmonic mean of 13.6."]}, "run_times": {"this_property": ["r²SCAN single point with band energies, 41 runs (11 atoms, 315 k-points): from 12 s (bands at 320 k-points) to 1.7 min (bands at 878 k-points) on 16 vCPUs, summing to 23 min.", "BoltzTraP2, band interpolation and Boltzmann transport, 4 runs (11 atoms, 8 bands): from 8 s (128 irreducible k-points) to 38 s (2,740 irreducible k-points) on 4 vCPUs (Intel Xeon), summing to 69 s.", "BoltzTraP2, band interpolation and Boltzmann transport, 2 runs (11 atoms, 8 bands): 2.5 min (7,352 irreducible k-points) and 19 min (16,682 irreducible k-points) on 32 vCPUs.", "Together these used 18 vCPU-hours."]}}